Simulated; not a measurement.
{"formula": "Cu2Al2Se3S", "space_group": "C2", "property": "point defect", "of": {"defect": "Cu vacancy"}, "method": {"name": "DD-RSH-CAM supercell at one k-point, with the atoms held where r²SCAN left them after a search in PBEsol, and corrected for its size", "program": "VASP 6.6.1, with our DFT code for the band gap and the permittivities, and pydefect 0.10.1 for the correction", "known_error": "This sort of defect wasn't checked systematically, but donors' levels deeper than 0.1 eV were 0.4 eV from measured ones on average, and anion vacancies' 0.2 eV."}, "notes": ["Charges from +1 to −1 were calculated, in a supercell of 48 atoms whose images lie 10.3 Å apart. There, at one mean-value k-point, away from Γ, VASP relaxed six defect structures with PBEsol, and then, with r²SCAN, the best at each charge that the defect held. A relaxation stops, often at its first step in the second functional, once it is predicted to gain under 4 meV more in the first or 8 meV in the second, and that gain is counted. One that runs out of steps may have up to 50 meV left. The size correction (after Kumagai and Oba) uses a static permittivity of 8.5 to 8.9 by axis.", "A shallow level's depth isn't the hybrid's own, since the model takes its mass and permittivity from the study in r²SCAN.", "The remaining notes are on the crystal's structure and ground state.", "r²SCAN puts Cu's and Ag's filled d levels too high, so such a compound's gap is typically 0.6 to 1.1 eV too narrow, and can close."], "caution": "Some of these results are doubtful; see the notes after them.", "values": {"host_band_gap_eV": 3.21, "stable_charges": [0, -1], "transition_levels": [{"charges": "0/-1", "above_valence_band_eV": 0.12, "below_conduction_band_eV": 3.09, "kind": "shallow acceptor"}]}, "structure": {"cell": {"a": 12.183, "b": 5.52, "c": 5.516, "beta": 116.53}, "sites": [["Cu", "4c", 0.1179, 0, 0.8519], ["Al", "4c", 0.1227, 0.4793, 0.3787], ["Se", "2a", 0, 0.7332, 0], ["Se", "4c", 0.2502, 0.7341, 0.7502], ["S", "2b", 0, 0.2471, 0.5]], "relaxed_in": "r²SCAN", "starting_structure": "a calculated one from the Open Quantum Materials Database"}, "ground_state": {"method": "r²SCAN", "program": "our DFT code", "energy_above_hull_meV_per_atom": 4, "magnetic_order": "none"}, "notes_on_the_results": {"notes": ["VASP then ran DD-RSH-CAM on two of the defect's structures and on the perfect cell, with the atoms held. Those are the states that were stable in r²SCAN or might become so, and the hybrid hasn't tested any other charge. The valence-band top is the perfect cell's highest level, moved by r²SCAN's step from its k-point to the true top, and the gap of 3.2 eV is DD-RSH-CAM's by our DFT code. DD-RSH-CAM's share of exact exchange falls from 100% at short range to 15% at long range, which is the inverse of the crystal's electronic permittivity, and is half way between at 0.4 Å. In our tests DD-RSH-CAM gives Cu₂O its measured gap, but makes those of CuCl, CuBr and CuI 0.5 to 0.8 eV too wide.", "As the Fermi level rises through the gap, the defect's charge goes from 0 to −1. (0/−1) is shallow: no deeper state of its hole was found, and a hydrogen-like model with a calculated band mass of 0.65 free-electron masses binds it by roughly 0.12 eV. No positive state was found to be stable in the gap.", "Counting from the valence-band top, the study from r²SCAN's energies, in HSE06's gap of 2.5 eV, has (0/−1) shallow, about 0.12 eV from the valence-band top by a hydrogen-like model.", "At a charge of −1, its nearest S (at first 2.28 Å away) moves by under 0.05 Å on average, and its 3 nearest Se (at first 2.43 Å away) move about 0.1 Å inwards.", "In DD-RSH-CAM some of the charge is in a band at a charge of 0, so that state is left out.", "These further numbers aren't settled. A state at a charge of 0 isn't counted, since some of the charge is in a band. If it is counted, then by DD-RSH-CAM's own states, at 0 and −1, (0/−1) lies 0.22 eV above the valence-band top. The energy of so spread a hole depends on the cell. At its one k-point, the perfect crystal's highest filled level lies 0.21 eV below the valence-band top, and the hole gains up to 0.27 eV by exchange with itself."]}, "run_times": {"this_property": ["Our DFT code, r²SCAN DFPT permittivity and Born charges with their ground state (8 atoms, 96 k-points, further k-points of its own for the field's response): 49 s on 16 vCPUs (AMD EPYC).", "Our DFT code, RPA@r²SCAN dielectric matrix at one q-point with its ground state (8 atoms, 4 k-points, 692 empty bands, 150 eV screening cutoff): 14 s on 16 vCPUs (AMD EPYC).", "Our DFT code, DD-RSH-CAM single point (8 atoms, 60 k-points): 55 s on 16 vCPUs (AMD EPYC).", "Our DFT code, DD-RSH-CAM's screened stand-in single point with band energies (8 atoms, 60 k-points, bands at 2 k-points): 63 s on 16 vCPUs (AMD EPYC).", "Our DFT code, r²SCAN single point (8 atoms, 60 k-points): 9 s on 4 vCPUs (Intel Xeon).", "Our DFT code, HSE06 single point with band energies (8 atoms, 60 k-points, bands at 2 k-points): 64 s on 16 vCPUs (AMD EPYC).", "Our DFT code, r²SCAN single point with band energies (8 atoms, 135 k-points, bands at 4 k-points): 18 s on 4 vCPUs (Intel Xeon 6975P-C).", "Our DFT code, r²SCAN DFPT Γ-point phonons, permittivity and Born charges with their ground state (8 atoms, 96 k-points, further k-points of its own for the field's response): 1.9 min on 4 vCPUs (AMD EPYC 9R45).", "pydefect, finite-size charge corrections, 6 runs: 2 s each on 4 vCPUs (AMD EPYC), summing to 12 s.", "Its runs, timed or not, include those on the perfect crystal, and the semilocal search for the defect's structures."]}}